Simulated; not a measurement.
{"material": "amorphous Ga₀.₆Ti₀.₄O₁.₇ on monolayer WSe₂", "family": "amorphous insulators on monolayer channels", "design": {"channel": "WSe2", "host": "Ga", "guest": "Ti", "share": 0.4, "nitrogen": 0}, "what": "one periodic stack of amorphous Ga₀.₆Ti₀.₄O₁.₇ and monolayer WSe₂, with two interfaces", "formula": "Ga30Ti20W12H8O89Se24", "method": "A stack is periodic, with one perfect trigonal prismatic sheet of 12 formula units between the two faces of a film of the insulator. The film was melted and quenched alone by the learned potential PET-MAD, with every mass set to 25 u, and four hydrogens on each face, which extra anions balance (two H₂O in an oxide). Restraints kept it within 21 Å, the anions apart, and each hydrogen on an anion near its face. That potential, with D3's dispersion, laid the sheet on the film and set the stack's height. Then r²SCAN+rVV10 relaxed its atoms for up to about eight steps at Γ, and r²SCAN at one other k-point lined up the sheet and the film's middle by the potentials at their atoms. The insulator's edges are medians over 6 cells of the glass alone, which PET-MAD quenched and r²SCAN relaxed. They are from PBE0 with 1/ε∞ of exact exchange, in one snapshot of PET-MAD's zero-point and 300 K vibrations. The sheet is cut from the 2H crystal, as r²SCAN+rVV10 relaxes that. Its edges are the free sheet's in HSE06, each moved as spin–orbit coupling moves r²SCAN's. The code is our DFT code, but for the crystal, the spin–orbit shifts and the glass's ε∞, which are VASP's.", "check_against_measurements": {"summary": "This method failed its check, against 20 barriers for holes by photoemission on MoS₂ and WS₂ of one or more layers. A change of insulator was 1.31 eV off (root mean square), where 0.5 was allowed and predicting no change gives 1.28. The values were 1.0 eV off, and the worst, one each of TiO₂ and ZnO, 2.5 eV. Three changes of channel on silica were 0.95 eV off, against 0.57. Six conduction edges by internal photoemission were from 0.4 eV too low to 1.4 eV too high. These figures are from before hydrogen was tethered to the anions in the melt. The channel's gap, which the barrier for electrons subtracts, is unchecked, as are the density, the permittivity and the bonds.", "properties": {}}, "caveats": ["The barriers rest on the dipoles of the film's faces, which the potential and the assumed amount of hydrogen set, and the standard errors leave that out. The potential feels no long-range field, and nothing keeps a film unpolarised. So a stack's barriers are for the film's middle, between faces whose own can differ by 2 eV. An insulator that is grown on a sheet may meet it quite differently, and its screening of the sheet's gap isn't included.", "A stack has a gap if r²SCAN gives it over 0.3 eV at its one k-point. The others are averaged in, and the mean is unsound if they are the majority.", "By our own rule, a cell is partly crystallised if its cations' strongest Bragg peak is over half a perfect crystal's. Glassy ones have 0.15 to 0.4 of it, and some lie between.", "The hybrid's gaps of these glasses can miss those of real films by about 2 eV either way. Silica's is 9.9 eV against a measured 8.9 (Afanas'ev and Stesmans, 2000).", "The quick quench leaves defects in some films, such as molecules of water, or silicon with under four anions."], "this_stack": {"electron_barrier_ev": 0.369, "hole_barrier_ev": 3.433, "r2scan_gap_at_one_k_point_ev": 1.072}, "mean_of_all_stacks": {"electron_barrier_ev": 0.249, "hole_barrier_ev": 3.554, "percent_with_a_gap": 100.0}, "partly_crystallised": false, "strongest_bragg_peak_of_the_cations": 0.188, "closest_pair_across_without_hydrogen": {"atoms": "Se–O", "angstrom": 2.87}, "hydrogens_on_no_anion": 0, "oxygens_with_two_or_more_hydrogens": 0, "quench_ps": 15.6, "structure_from_learned_potential": {"lattice_angstrom": [[11.424, 0.0, 0.0], [-5.712, 9.894, 0.0], [0.0, 0.0, 23.534]], "sites_fractional": [["W", 0.1491, 0.6602, 0.0602], ["Se", 0.817, 0.327, 0.988], ["Se", 0.8171, 0.328, 0.1292], ["W", 0.315, 0.9932, 0.0606], ["Se", 0.9839, 0.6612, 0.9886], ["Se", 0.9805, 0.6582, 0.1296], ["W", 0.1497, 0.161, 0.0596], ["Se", 0.8165, 0.8271, 0.9886], ["Se", 0.8153, 0.8266, 0.1301], ["W", 0.3159, 0.4932, 0.0595], ["Se", 0.9832, 0.1598, 0.9885], ["Se", 0.9826, 0.1609, 0.13], ["W", 0.482, 0.8268, 0.0601], ["Se", 0.1511, 0.4953, 0.9888], ["Se", 0.1493, 0.4932, 0.1301], ["W", 0.4827, 0.3276, 0.0592], ["Se", 0.1494, 0.9934, 0.9894], ["Se", 0.1485, 0.9939, 0.1307], ["W", 0.6497, 0.6601, 0.0593], ["Se", 0.316, 0.3268, 0.9886], ["Se", 0.3164, 0.3273, 0.1301], ["W", 0.8162, 0.9934, 0.0595], ["Se", 0.4829, 0.6602, 0.9892], ["Se", 0.4828, 0.6596, 0.13], ["W", 0.6515, 0.1607, 0.0592], ["Se", 0.3139, 0.8278, 0.991], ["Se", 0.3164, 0.8269, 0.1314], ["W", 0.8157, 0.4933, 0.0585], ["Se", 0.4824, 0.1592, 0.9891], ["Se", 0.4856, 0.1608, 0.1291], ["W", 0.982, 0.8265, 0.0595], ["Se", 0.6491, 0.4941, 0.9883], ["Se", 0.6495, 0.4931, 0.1298], ["W", 0.9838, 0.3277, 0.0589], ["Se", 0.649, 0.9927, 0.9891], ["Se", 0.6499, 0.9939, 0.1299], ["O", 0.2125, 0.2609, 0.7366], ["Ti", 0.1399, 0.1437, 0.7999], ["O", 0.8673, 0.4774, 0.6103], ["O", 0.5807, 0.2661, 0.5986], ["Ga", 0.4064, 0.3541, 0.6974], ["O", 0.157, 0.1607, 0.2943], ["Ti", 0.9736, 0.2988, 0.3898], ["O", 0.968, 0.7392, 0.8422], ["O", 0.211, 0.6943, 0.3311], ["O", 0.6795, 0.9915, 0.3475], ["O", 0.5494, 0.2075, 0.7674], ["O", 0.4761, 0.7758, 0.2559], ["O", 0.0411, 0.2303, 0.8316], ["Ti", 0.1718, 0.0669, 0.3615], ["Ti", 0.1026, 0.3198, 0.6932], ["Ga", 0.0004, 0.6069, 0.8228], ["O", 0.6121, 0.6227, 0.6306], ["Ti", 0.9168, 0.3607, 0.5783], ["Ga", 0.3401, 0.7137, 0.8252], ["O", 0.1379, 0.7217, 0.4443], ["O", 0.9846, 0.9209, 0.3261], ["O", 0.6971, 0.6427, 0.4145], ["Ti", 0.2569, 0.7647, 0.7142], ["O", 0.7445, 0.426, 0.4195], ["O", 0.166, 0.3511, 0.385], ["O", 0.5641, 0.0444, 0.5537], ["O", 0.4079, 0.8141, 0.8881], ["O", 0.3812, 0.4205, 0.3048], ["O", 0.8677, 0.615, 0.4844], ["Ga", 0.1855, 0.3408, 0.3051], ["Ga", 0.2086, 0.0241, 0.69], ["Ga", 0.3299, 0.1835, 0.4679], ["Ga", 0.4625, 0.2716, 0.8151], ["Ga", 0.7276, 0.3127, 0.7907], ["Ga", 0.7601, 0.1174, 0.6799], ["O", 0.8007, 0.9932, 0.254], ["O", 0.6039, 0.4658, 0.3318], ["O", 0.426, 0.252, 0.2457], ["O", 0.2889, 0.1841, 0.8412], ["Ga", 0.7476, 0.9962, 0.4184], ["O", 0.2595, 0.8995, 0.6778], ["Ga", 0.7804, 0.1439, 0.2954], ["O", 0.9628, 0.0805, 0.539], ["O", 0.7411, 0.029, 0.7486], ["O", 0.0648, 0.6402, 0.6906], ["O", 0.2286, 0.9486, 0.347], ["Ti", 0.9687, 0.9756, 0.4832], ["O", 0.4694, 0.4127, 0.7744], ["Ga", 0.0962, 0.412, 0.8266], ["O", 0.2678, 0.3046, 0.4991], ["O", 0.2801, 0.5209, 0.8299], ["O", 0.9447, 0.6868, 0.3631], ["O", 0.1997, 0.4791, 0.2628], ["Ti", 0.6458, 0.4873, 0.461], ["O", 0.4687, 0.4764, 0.4285], ["O", 0.8127, 0.2703, 0.3539], ["O", 0.6527, 0.9359, 0.4837], ["Ga", 0.6655, 0.248, 0.3939], ["O", 0.1781, 0.6905, 0.7908], ["Ga", 0.4896, 0.9486, 0.4832], ["O", 0.8811, 0.7246, 0.6162], ["Ti", 0.7264, 0.9617, 0.5604], ["O", 0.3588, 0.7451, 0.6541], ["O", 0.6006, 0.775, 0.6998], ["O", 0.1415, 0.2758, 0.6183], ["Ga", 0.4592, 0.9097, 0.6099], ["Ti", 0.8356, 0.7138, 0.5415], ["Ga", 0.9392, 0.4517, 0.7071], ["O", 0.4096, 0.3708, 0.6158], ["Ga", 0.2838, 0.3774, 0.5714], ["O", 0.3375, 0.5601, 0.5811], ["O", 0.6867, 0.1653, 0.2394], ["O", 0.9727, 0.2145, 0.3111], ["O", 0.6028, 0.4025, 0.6843], ["Ga", 0.9566, 0.8475, 0.7913], ["O", 0.519, 0.7034, 0.8104], ["O", 0.3966, 0.6288, 0.3624], ["O", 0.84, 0.7743, 0.7318], ["O", 0.7865, 0.8343, 0.5259], ["O", 0.3682, 0.5155, 0.7016], ["Ti", 0.5612, 0.2168, 0.6817], ["O", 0.0106, 0.3886, 0.6499], ["O", 0.8626, 0.4861, 0.7718], ["O", 0.8532, 0.9121, 0.4191], ["O", 0.1228, 0.0646, 0.4361], ["O", 0.8159, 0.1428, 0.602], ["Ga", 0.1852, 0.8473, 0.5085], ["O", 0.6621, 0.5386, 0.5383], ["O", 0.5616, 0.0501, 0.6648], ["Ga", 0.9986, 0.6546, 0.622], ["O", 0.0953, 0.7847, 0.247], ["O", 0.0069, 0.4628, 0.417], ["O", 0.5184, 0.303, 0.4841], ["Ga", 0.8352, 0.7771, 0.3673], ["O", 0.4116, 0.8539, 0.4176], ["Ti", 0.2851, 0.6921, 0.408], ["O", 0.2831, 0.5819, 0.4682], ["O", 0.354, 0.82, 0.5358], ["O", 0.5514, 0.1999, 0.3335], ["O", 0.9523, 0.996, 0.8202], ["Ti", 0.6082, 0.2163, 0.526], ["O", 0.8212, 0.931, 0.6296], ["Ti", 0.1137, 0.7818, 0.3221], ["Ti", 0.4698, 0.2924, 0.3207], ["O", 0.69, 0.9487, 0.8493], ["Ga", 0.2296, 0.6219, 0.5433], ["Ga", 0.5971, 0.4439, 0.6076], ["O", 0.0204, 0.8604, 0.5131], ["O", 0.3773, 0.1739, 0.6901], ["Ga", 0.3276, 0.6415, 0.2894], ["Ga", 0.2919, 0.4322, 0.4432], ["O", 0.7834, 0.3088, 0.5205], ["Ti", 0.9478, 0.5813, 0.4264], ["O", 0.5901, 0.1256, 0.4502], ["O", 0.6259, 0.3515, 0.8566], ["Ga", 0.638, 0.8594, 0.29], ["Ga", 0.9663, 0.0503, 0.2858], ["O", 0.9604, 0.1512, 0.6925], ["Ti", 0.7548, 0.7711, 0.67], ["O", 0.0987, 0.0188, 0.6335], ["O", 0.4166, 0.837, 0.7617], ["Ga", 0.5936, 0.8631, 0.7692], ["O", 0.7641, 0.2766, 0.7066], ["Ga", 0.8506, 0.0883, 0.8169], ["O", 0.8987, 0.162, 0.4365], ["Ti", 0.4645, 0.6514, 0.6459], ["O", 0.5757, 0.8365, 0.5932], ["O", 0.7996, 0.2294, 0.8367], ["O", 0.1257, 0.9887, 0.7595], ["Ti", 0.5422, 0.5751, 0.361], ["O", 0.6806, 0.7379, 0.3222], ["Ga", 0.4175, 0.5373, 0.7816], ["O", 0.0632, 0.4118, 0.7496], ["O", 0.3392, 0.2116, 0.3839], ["Ti", 0.9972, 0.0899, 0.6189], ["O", 0.07, 0.4506, 0.5407], ["O", 0.3176, 0.0262, 0.4962], ["O", 0.0062, 0.4765, 0.8675], ["O", 0.1209, 0.7099, 0.5646], ["H", 0.1142, 0.8581, 0.2214], ["H", 0.406, 0.4348, 0.265], ["H", 0.6372, 0.2014, 0.259], ["H", 0.4445, 0.1897, 0.2253], ["H", 0.6355, 0.9814, 0.8669], ["H", 0.469, 0.7867, 0.9032], ["H", 0.6254, 0.3103, 0.8925], ["H", 0.8677, 0.3079, 0.859]]}, "structure_after_r2scan": {"lattice_angstrom": [[11.424, 0.0, 0.0], [-5.712, 9.894, 0.0], [0.0, 0.0, 23.534]], "sites_fractional": [["W", 0.1049, 0.6312, 0.0606], ["Se", 0.7732, 0.2991, 0.9884], ["Se", 0.7738, 0.3005, 0.1303], ["W", 0.2713, 0.9637, 0.0605], ["Se", 0.94, 0.6326, 0.9885], ["Se", 0.9373, 0.6303, 0.131], ["W", 0.1066, 0.1328, 0.0602], ["Se", 0.773, 0.799, 0.9889], ["Se", 0.7724, 0.7983, 0.1315], ["W", 0.2722, 0.4648, 0.0604], ["Se", 0.9397, 0.1319, 0.9889], ["Se", 0.9403, 0.1336, 0.1311], ["W", 0.4387, 0.799, 0.0604], ["Se", 0.1075, 0.4662, 0.9892], ["Se", 0.1053, 0.4646, 0.1314], ["W", 0.4387, 0.2989, 0.06], ["Se", 0.1057, 0.9651, 0.9892], ["Se", 0.1051, 0.965, 0.1313], ["W", 0.6064, 0.6327, 0.0601], ["Se", 0.2723, 0.2988, 0.9889], ["Se", 0.2728, 0.2991, 0.1315], ["W", 0.7734, 0.9653, 0.0605], ["Se", 0.4389, 0.6319, 0.9895], ["Se", 0.4391, 0.6319, 0.1312], ["W", 0.6079, 0.1325, 0.06], ["Se", 0.2699, 0.7976, 0.9901], ["Se", 0.2722, 0.7975, 0.1319], ["W", 0.7726, 0.4659, 0.0592], ["Se", 0.4388, 0.1309, 0.9893], ["Se", 0.4405, 0.1311, 0.1297], ["W", 0.9385, 0.7979, 0.0601], ["Se", 0.6048, 0.4657, 0.9889], ["Se", 0.6063, 0.4656, 0.1308], ["W", 0.9401, 0.2997, 0.0596], ["Se", 0.6076, 0.9658, 0.9899], ["Se", 0.6066, 0.9654, 0.1313], ["O", 0.2316, 0.2715, 0.7364], ["Ti", 0.1552, 0.1521, 0.7988], ["O", 0.8837, 0.4834, 0.6134], ["O", 0.603, 0.2856, 0.5986], ["Ga", 0.4218, 0.3633, 0.6982], ["O", 0.1638, 0.168, 0.2925], ["Ti", 0.9813, 0.308, 0.3869], ["O", 0.9855, 0.7482, 0.8408], ["O", 0.2218, 0.7013, 0.3315], ["O", 0.6887, 0.9997, 0.3487], ["O", 0.5657, 0.2206, 0.7669], ["O", 0.484, 0.7817, 0.2566], ["O", 0.0559, 0.2376, 0.8295], ["Ti", 0.173, 0.0708, 0.3594], ["Ti", 0.1163, 0.3232, 0.6932], ["Ga", 0.0156, 0.6151, 0.8212], ["O", 0.6288, 0.6329, 0.6259], ["Ti", 0.9313, 0.3678, 0.5781], ["Ga", 0.3552, 0.7234, 0.8251], ["O", 0.1534, 0.7323, 0.4404], ["O", 0.9876, 0.9343, 0.3291], ["O", 0.7053, 0.6508, 0.4189], ["Ti", 0.2721, 0.7707, 0.7137], ["O", 0.7515, 0.4361, 0.4246], ["O", 0.172, 0.3544, 0.3826], ["O", 0.5491, 0.059, 0.5542], ["O", 0.4148, 0.833, 0.8858], ["O", 0.3951, 0.4356, 0.3025], ["O", 0.9127, 0.62, 0.4968], ["Ga", 0.1967, 0.3483, 0.3024], ["Ga", 0.2279, 0.0312, 0.689], ["Ga", 0.3285, 0.1804, 0.4657], ["Ga", 0.4785, 0.2809, 0.8164], ["Ga", 0.7438, 0.3241, 0.7912], ["Ga", 0.7623, 0.1206, 0.679], ["O", 0.8052, 0.9968, 0.2538], ["O", 0.6065, 0.4651, 0.3418], ["O", 0.441, 0.2696, 0.2458], ["O", 0.3032, 0.1918, 0.8399], ["Ga", 0.7517, 0.0104, 0.4208], ["O", 0.2784, 0.9067, 0.6754], ["Ga", 0.7843, 0.1504, 0.2952], ["O", 0.9722, 0.0864, 0.54], ["O", 0.7566, 0.0355, 0.746], ["O", 0.0832, 0.6463, 0.6877], ["O", 0.2308, 0.9532, 0.3465], ["Ti", 0.9733, 0.9828, 0.4825], ["O", 0.4854, 0.4216, 0.7754], ["Ga", 0.1095, 0.4194, 0.8256], ["O", 0.2719, 0.3068, 0.4989], ["O", 0.2926, 0.5298, 0.8293], ["O", 0.9505, 0.6974, 0.3688], ["O", 0.2034, 0.4857, 0.2626], ["Ti", 0.6307, 0.4856, 0.4579], ["O", 0.4691, 0.4867, 0.4297], ["O", 0.8207, 0.2837, 0.3518], ["O", 0.6675, 0.9578, 0.4893], ["Ga", 0.6763, 0.2604, 0.394], ["O", 0.193, 0.6986, 0.7887], ["Ga", 0.4952, 0.9616, 0.4844], ["O", 0.8956, 0.7284, 0.6132], ["Ti", 0.7471, 0.9662, 0.5621], ["O", 0.3741, 0.7497, 0.6537], ["O", 0.6178, 0.7779, 0.7008], ["O", 0.1555, 0.2818, 0.6178], ["Ga", 0.4683, 0.9171, 0.6092], ["Ti", 0.8474, 0.7153, 0.5396], ["Ga", 0.9528, 0.4591, 0.7046], ["O", 0.4235, 0.3781, 0.6156], ["Ga", 0.2979, 0.3844, 0.571], ["O", 0.3541, 0.5669, 0.5806], ["O", 0.6714, 0.1465, 0.242], ["O", 0.9768, 0.2215, 0.3092], ["O", 0.6171, 0.4154, 0.6844], ["Ga", 0.9739, 0.8558, 0.7897], ["O", 0.5311, 0.7117, 0.8109], ["O", 0.4043, 0.6337, 0.3616], ["O", 0.8598, 0.7749, 0.7297], ["O", 0.7973, 0.8388, 0.5254], ["O", 0.388, 0.5257, 0.7017], ["Ti", 0.5789, 0.2304, 0.6822], ["O", 0.0185, 0.3851, 0.6498], ["O", 0.8786, 0.4951, 0.7694], ["O", 0.8544, 0.9211, 0.4205], ["O", 0.1289, 0.071, 0.4354], ["O", 0.8218, 0.1416, 0.6031], ["Ga", 0.1848, 0.8487, 0.5045], ["O", 0.6753, 0.5398, 0.5333], ["O", 0.5705, 0.0592, 0.6644], ["Ga", 0.0164, 0.6625, 0.6193], ["O", 0.0813, 0.7774, 0.2524], ["O", 0.0176, 0.471, 0.4167], ["O", 0.5144, 0.3013, 0.4829], ["Ga", 0.8401, 0.7859, 0.3697], ["O", 0.4292, 0.8619, 0.4186], ["Ti", 0.2958, 0.703, 0.4083], ["O", 0.2891, 0.5861, 0.4667], ["O", 0.3763, 0.8222, 0.5365], ["O", 0.5544, 0.202, 0.3363], ["O", 0.9656, 0.0033, 0.8163], ["Ti", 0.62, 0.23, 0.5262], ["O", 0.8417, 0.9338, 0.6303], ["Ti", 0.1171, 0.7814, 0.3257], ["Ti", 0.4753, 0.2958, 0.3216], ["O", 0.7041, 0.9571, 0.8464], ["Ga", 0.2493, 0.6322, 0.543], ["Ga", 0.6109, 0.4565, 0.6072], ["O", 0.0273, 0.8668, 0.5092], ["O", 0.3941, 0.1835, 0.6893], ["Ga", 0.3339, 0.6472, 0.2883], ["Ga", 0.289, 0.4318, 0.4432], ["O", 0.7976, 0.3118, 0.5219], ["Ti", 0.95, 0.581, 0.4298], ["O", 0.607, 0.137, 0.4501], ["O", 0.6454, 0.3626, 0.855], ["Ga", 0.6455, 0.867, 0.2904], ["Ga", 0.9716, 0.0596, 0.2847], ["O", 0.9824, 0.1516, 0.693], ["Ti", 0.7705, 0.7749, 0.6699], ["O", 0.1213, 0.0258, 0.6303], ["O", 0.4326, 0.8444, 0.76], ["Ga", 0.6092, 0.8708, 0.7695], ["O", 0.7752, 0.2833, 0.7056], ["Ga", 0.866, 0.0968, 0.8154], ["O", 0.9086, 0.1746, 0.4354], ["Ti", 0.48, 0.6603, 0.6464], ["O", 0.5943, 0.8532, 0.5968], ["O", 0.8143, 0.2359, 0.8345], ["O", 0.1415, 0.9973, 0.7573], ["Ti", 0.5443, 0.583, 0.3607], ["O", 0.686, 0.7421, 0.324], ["Ga", 0.4318, 0.5443, 0.7833], ["O", 0.0762, 0.4175, 0.7482], ["O", 0.3418, 0.2191, 0.3826], ["Ti", 0.0159, 0.0944, 0.6201], ["O", 0.0856, 0.4639, 0.542], ["O", 0.3217, 0.022, 0.4899], ["O", 0.0179, 0.4833, 0.8655], ["O", 0.1439, 0.726, 0.5643], ["H", 0.0948, 0.8433, 0.2235], ["H", 0.4221, 0.4413, 0.263], ["H", 0.6095, 0.1662, 0.2625], ["H", 0.4512, 0.2083, 0.2204], ["H", 0.6493, 0.9845, 0.8675], ["H", 0.4695, 0.8063, 0.9072], ["H", 0.6562, 0.3452, 0.8942], ["H", 0.8798, 0.3115, 0.8587]]}, "definitions": "The barrier for holes is the channel's valence edge less the insulator's, and that for electrons is the insulator's conduction edge less the channel's. By our own rule, the glass's valence edge passes over one filled level for every 20 anions, which in oxides usually puts it 0.2 to 0.7 eV under the highest, and with nitrogen can put it further. Its conduction edge passes over up to as many empty levels that are spread over fewer than ten atoms.", "run_times": ["r²SCAN and HSE06 on the channel in our DFT code, 2 runs (3 to 12 atoms): 24 to 45 s each on 16 vCPUs (AMD EPYC, Intel Xeon).", "melt, quench and vibrations of the glass with PET-MAD, 6 runs (116 atoms): 2,229 to 3,043 s each on 4 vCPUs (AMD EPYC).", "r²SCAN relaxation of the glass in our DFT code, 6 runs (116 atoms): 221 to 448 s each on 16 vCPUs (AMD EPYC).", "levels of the glass in our DFT code, once with HSE06 and twice with dielectric-dependent PBE0, 6 runs (116 atoms): 527 to 951 s each on 16 vCPUs (AMD EPYC, Intel Xeon).", "melt and quench of the film with PET-MAD, 16 runs (147 atoms): 1,095 to 5,265 s each on 4 vCPUs (AMD EPYC, Intel Xeon).", "relaxation of the sheet on the film with PET-MAD and D3, 16 runs (183 atoms): 230 to 842 s each on 4 vCPUs (AMD EPYC, Intel Xeon).", "r²SCAN+rVV10 relaxation of the stack in our DFT code, 16 runs (183 atoms): 98 to 645 s each on 16 vCPUs (AMD EPYC, Intel Xeon)."]}